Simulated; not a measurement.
{"formula": "Ba2PrPaO6", "space_group": "P2_1/c", "property": "electric field gradients and quadrupole couplings", "method": {"name": "r²SCAN", "program": "our DFT code", "known_error": "In our tests on 74 crystals, 83 quadrupole couplings of various elements lay typically 10% from the measured ones, and within 25% four times in five, though small ones can be far off."}, "notes": ["The gradients are for atoms at rest. Vzz is the tensor's principal value of largest size. A coupling is the size of eQVzz/h, for the isotope's tabulated quadrupole moment Q (Stone, IAEA, INDC(NDS)-0833, 2021). A site's number counts its element's sites in the structure's order. The gradients are calculated with harder PAW data than usual, which can change the gradients at elements other than Pa by about a tenth.", "Spin–orbit coupling is left out, which can move the gradients at and beside Pa. In our tests it moved some heavy elements' by next to nothing, and Bi's in Bi₂Se₃ by over half.", "Any hyperfine field from the 4f moments of Pr is left out.", "The remaining notes are on the crystal's structure and ground state.", "Few compounds of Pa have been made, so a missing competing phase is likelier than usual.", "Pr is calculated as trivalent, with its 4f electrons held in the core, so their moment and levels are left out. Its PAW file is pslibrary's, regenerated with an added f projector that was set by agreement with VASP.", "Pr's filled 4f level can really lie above the anions' bands, and narrow the gap greatly.", "Where empty 5f levels set the gap, that in r²SCAN can be far narrower than a hybrid functional's, and we haven't tested it against measurement.", "With spin–orbit coupling a gap in r²SCAN is usually too narrow, so it needn't be nearer the real one than the gap without.", "The ground state's values with spin–orbit coupling are our DFT code's without it, plus the changes that VASP finds in r²SCAN, since our DFT code can't add it with our PAW files that hold 4f electrons in the core."], "caution": "Some of these results are doubtful; see the notes after them.", "values": {"sites": {"Ba": {"Vzz_1e21_V_per_m2": -8.91, "asymmetry": 0.02, "isotope": "137Ba", "quadrupole_coupling_size_MHz": 50.9, "highest_NQR_line_MHz": 25.4}, "Pr": {"Vzz_1e21_V_per_m2": null}, "Pa": {"Vzz_1e21_V_per_m2": 9.15, "asymmetry": 0.8, "Vzz_axis": "at 47° to its shortest bond (to O)"}, "O1": {"Vzz_1e21_V_per_m2": -1.37, "asymmetry": 0.84, "isotope": "17O", "quadrupole_coupling_size_MHz": 0.848, "highest_NQR_line_MHz": 0.23}, "O2": {"Vzz_1e21_V_per_m2": -1.68, "asymmetry": 0.84, "isotope": "17O", "quadrupole_coupling_size_MHz": 1.04, "highest_NQR_line_MHz": 0.282}, "O3": {"Vzz_1e21_V_per_m2": -1.58, "asymmetry": 0.96, "isotope": "17O", "quadrupole_coupling_size_MHz": 0.978, "highest_NQR_line_MHz": 0.26}}}, "structure": {"cell": {"a": 6.292, "b": 6.326, "c": 10.884, "beta": 125.16}, "sites": [["Ba", "4e", 0.2586, 0.0297, 0.7499], ["Pr", "2a", 0, 0, 0], ["Pa", "2d", 0.5, 0, 0.5], ["O", "4e", 0.1745, 0.0257, 0.2625], ["O", "4e", 0.272, 0.7023, 0.0456], ["O", "4e", 0.348, 0.2251, 0.0494]], "relaxed_in": "r²SCAN", "starting_structure": "a calculated one from the Alexandria database"}, "ground_state": {"method": "r²SCAN", "program": "our DFT code", "energy_above_hull_meV_per_atom": 0, "magnetic_order_without_4f_moments": "none"}, "notes_on_the_results": {"notes": ["In 10²¹ V/m², Vzz comes out as +3.29 (asymmetry 0.49) at Pr. That isn't given as a value, since the 4f electrons are frozen as a round shell, which leaves out their own gradient.", "Where the asymmetry is near 1, Vzz's sign and axis say little.", "The remaining notes are on the crystal's structure and ground state.", "The ground state's band edges weren't searched for again with spin–orbit coupling, so its gap with that may be too wide."]}, "run_times": {"this_property": ["Our DFT code, r²SCAN single point with electric field gradients (20 atoms, 120 k-points, 800 eV cutoff): 31 s on 16 vCPUs (Intel Xeon)."]}}